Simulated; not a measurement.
{"formula": "BaAu2SiS4", "space_group": "I222", "property": "band gap", "method": {"name": "HSE06, without phonons or spin–orbit coupling, but for the values that name the coupling", "program": "dft", "known_error": "In our tests on 150 semiconductors to which it gave 1 to 4 eV, HSE06 missed the measured gap by 0.3 eV on average, and was up to about 1 eV too narrow in ionic ones."}, "notes": ["The change that spin–orbit coupling makes to the gap is from HSE06 made self-consistent with it.", "In our tests on 16 gaps under 4 eV, HSE06 with the coupling was 0.2 eV narrower than measured on average, and it can be 1 eV narrower in an ionic crystal.", "Coordinates of k are in the reciprocal axes of the conventional cell."], "values": {"band_gap_eV": 1.68, "gap_type": "indirect", "valence_top_at": "zone-boundary point k = (0, 0, 1)", "conduction_bottom_at": "Γ", "least_direct_gap_eV": 2.11, "least_direct_gap_at": "zone-boundary point k = (0, 0, 1)", "band_gap_with_spin_orbit_eV": 1.63, "least_direct_gap_with_spin_orbit_eV": 2.05}, "structure": {"cell": {"a": 6.27, "b": 7.654, "c": 7.998}, "sites": [["Ba", "2a", 0, 0, 0], ["Au", "4j", 0, 0.5, 0.1807], ["Si", "2c", 0, 0, 0.5], ["S", "8k", 0.1894, 0.1667, 0.6567]], "relaxed_in": "r²SCAN+rVV10", "starting_structure": "a calculated one, made by putting other elements into a structure from the Materials Project or the Crystallography Open Database and relaxing it with the learned potential PET-OMat"}, "ground_state": {"method": "r²SCAN+rVV10", "program": "dft", "energy_above_hull_meV_per_atom": 29, "band_gap_eV": 1.13, "band_gap_with_spin_orbit_eV": 1.08, "magnetic_order": "none"}, "run_times": {"this_property": ["HSE06 single point with band energies, 2 runs (8 atoms, bands at 1 k-point): 16 s (3×3×3 k-mesh) and 30 s (5×5×5 k-mesh) on 16 vCPUs (AMD EPYC).", "HSE06+SOC single point with band energies (8 atoms, 3×3×3 k-mesh, bands at 1 k-point): 57 s on 16 vCPUs (AMD EPYC).", "Together these used 27 vCPU-minutes."]}}